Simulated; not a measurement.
{"formula": "TiC", "space_group": "Fm-3m", "property": "shifts of the vibrations at Γ with pressure", "method": {"name": "harmonic modes at Γ, from force constants by perturbation theory in r²SCAN, in cells with 2% less and more volume, with the shape and atoms relaxed", "program": "The DFT code, with our own scripts for the modes and their slopes", "known_error": "In our only test on a metal, Sb, the slope was nearly twice the measured one, while in 14 insulators without moments, half of 62 measured slopes, all under 10 cm⁻¹ per GPa, were met within 0.4."}, "notes": ["A Grüneisen parameter is −d ln ν/d ln V, and a slope is that times the frequency over the bulk modulus, both at zero pressure and 0 K.", "In our tests, two codes' Grüneisen parameters differed by up to 0.15 for lines above 170 cm⁻¹, and mostly by up to 0.4 for those from 90 to 150, and none under 90 was compared.", "The k-points can move a metal's low modes far: in our tests a denser mesh raised one by half in one metal, and made a large imaginary one real in another."], "caution": "Some of these results are doubtful; see the notes after them.", "values": {"highest_mode_slope_cm-1_per_GPa": 3.9, "highest_mode_gruneisen_parameter": 2.02, "least_gruneisen_parameter_of_modes_from_50_cm-1": 2.02, "modes": [{"frequency_cm-1": 511, "symmetry": "T1u", "allowed_in": "infrared", "gruneisen_parameter": 2.02, "slope_cm-1_per_GPa": 3.9, "kinetic_energy_and_motion": "C 80%, Ti 20%"}], "bulk_modulus_GPa": 263}, "measured": ["Measured: bulk modulus 242 GPa (cubic, polycrystal, 293 K).", "Measured: bulk modulus 242.2 GPa (NaCl structure, from elastic constants).", "Measured: bulk modulus 240 GPa."], "structure": {"cell": {"a": 4.328}, "sites": [["Ti", "4a", 0, 0, 0], ["C", "4b", 0.5, 0.5, 0.5]], "relaxed_in": "r²SCAN", "starting_structure": "a measured one from the Crystallography Open Database"}, "ground_state": {"method": "r²SCAN", "program": "dft", "energy_above_hull_meV_per_atom": 0, "magnetic_order": "none"}, "notes_on_the_results": {"notes": ["If it's really a metal, free electrons largely hide the infrared lines.", "A separate calculation of its harmonic spectrum, by frozen waves, found no imaginary mode at its own wavevectors."]}, "run_times": {"this_property": ["r²SCAN relaxation in a fixed cell, 3 runs (2 atoms, 22×22×22 k-mesh, 1 step): 5 to 6 s each on 4 vCPUs (Intel Xeon), summing to 16 s.", "r²SCAN DFPT Γ-point phonons with their ground state, 3 runs (2 atoms, 21×21×21 k-mesh): 11 to 19 s each on 16 vCPUs (AMD EPYC), summing to 43 s.", "Together these used 13 vCPU-minutes."]}}